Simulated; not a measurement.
{"formula": "YScPd2Al4", "space_group": "Amm2", "property": "plasma frequency and Fermi velocity", "method": {"name": "r²SCAN", "program": "The DFT code and BoltzTraP2 26.3.1", "known_error": "In our tests on 28 metals, its plasma frequencies missed the measured ones by 13% in the median and were mostly too high, most of all in the magnets Fe and FeSn, at 1.7 and 2.6 times the measured."}, "notes": ["BoltzTraP2 interpolated the bands from 261 irreducible k-points. The sums over the Fermi surface are at 300 K, without spin–orbit coupling. The plasma frequency is Drude's, unscreened. All electrons are taken to have one mean free path λ, which isn't calculated. Correlations that make electrons heavier are left out."], "values": {"plasma_frequency_eV": 3.76, "rms_fermi_velocity_1e5_m_per_s": 4.71, "resistivity_times_mean_free_path_1e-16_ohm_m2": 18.0, "lowest_plasma_frequency_eV": 2.82, "highest_plasma_frequency_eV": 4.54, "resistivity_times_mean_free_path_along_best_axis_1e-16_ohm_m2": 12.9, "resistivity_times_mean_free_path_along_worst_axis_1e-16_ohm_m2": 29.5}, "structure": {"cell": {"a": 6.828, "b": 4.251, "c": 9.979}, "sites": [["Y", "2a", 0, 0, 0], ["Sc", "2b", 0.5, 0, 0.1446], ["Pd", "2a", 0, 0, 0.2821], ["Pd", "2b", 0.5, 0, 0.865], ["Al", "4c", 0.2033, 0, 0.711], ["Al", "4c", 0.3061, 0, 0.4294]], "relaxed_in": "r²SCAN", "starting_structure": "a calculated one from the Open Quantum Materials Database"}, "ground_state": {"method": "r²SCAN", "program": "dft", "energy_above_hull_meV_per_atom": 10, "magnetic_order": "none"}, "notes_on_the_results": {"notes": ["The plasma frequency is 4.54 eV along b, 3.72 along c and 2.82 along a, with a root mean square of 3.76. On their own k-mesh, these sums have 0.44 states per eV and atom at the Fermi level.", "The resistivity times λ is 12.9 × 10⁻¹⁶ Ω m² along b, 18.2 along c and 29.5 along a, with a harmonic mean of 18.0."]}, "run_times": {"this_property": ["r²SCAN single point with band energies (8 atoms, 288 k-points, bands at 102 k-points): 25 s on 4 vCPUs (AMD EPYC).", "r²SCAN single point with band energies, 2 runs (8 atoms, 288 k-points): 10 s (bands at 261 k-points) and 13 s (bands at 320 k-points) on 16 vCPUs (AMD EPYC).", "BoltzTraP2, band interpolation and Boltzmann transport, 2 runs (8 atoms, 5 bands): 5 s (102 irreducible k-points) and 7 s (261 irreducible k-points) on 4 vCPUs (AMD EPYC).", "Together these used 8.6 vCPU-minutes."]}}